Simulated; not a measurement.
{"formula": "In2Ge2O7", "space_group": "C2/m", "property": "band gap", "method": {"name": "HSE06, without phonons or spin–orbit coupling, but for the values that name the coupling", "program": "dft", "known_error": "In our tests on 31 oxides and halides of Zn, Cd, Ga, In, Ge, Sn or Sb, HSE06's gap was nearly always narrower than the measured one, by 0.55 eV on average."}, "notes": ["Coordinates of k are in the reciprocal axes of the conventional cell."], "values": {"band_gap_eV": 3.86, "gap_type": "direct", "valence_top_at": "Γ", "conduction_bottom_at": "Γ", "least_direct_gap_eV": 3.86, "band_gap_with_spin_orbit_eV": 3.86}, "measured": ["Measured: band gap 4.43 eV."], "structure": {"cell": {"a": 6.7, "b": 8.825, "c": 4.944, "beta": 102.47}, "sites": [["In", "4g", 0, 0.3072, 0], ["Ge", "4i", 0.2338, 0, 0.407], ["O", "2c", 0, 0, 0.5], ["O", "4i", 0.4087, 0, 0.7269], ["O", "8j", 0.2399, 0.1654, 0.2116]], "relaxed_in": "r²SCAN", "starting_structure": "a measured one from the Crystallography Open Database"}, "ground_state": {"method": "r²SCAN", "program": "dft", "energy_above_hull_meV_per_atom": 0, "band_gap_eV": 2.75, "magnetic_order": "none"}, "notes_on_the_results": {"notes": ["The valence bands are as high at a point near k = (0.29, 0, 0.39), to within 0.01 eV.", "Spin–orbit coupling doesn't change the gap in r²SCAN on this structure, and so is taken not to change HSE06's."]}, "run_times": {"this_property": ["HSE06 single point with band energies (11 atoms, 75 k-points, bands at 2 k-points): 47 s on 16 vCPUs (Intel Xeon).", "r²SCAN+SOC single point with band energies (11 atoms, 75 k-points, with a search for the band edges): 57 s on 16 vCPUs (Intel Xeon).", "Together these used 28 vCPU-minutes.", "Of these, the runs added for a study of the band edges with spin–orbit coupling used 15 vCPU-minutes."]}}